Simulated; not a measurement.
{"formula": "K2Hg(CN)4", "space_group": "Fd-3m", "property": "relaxed structure and ground state", "method": {"name": "SCAN", "program": "VASP 6.6.1", "in_general": "The crystal is relaxed with density functional theory in VASP, a plane-wave PAW code, using SCAN, a meta-GGA functional, with spin. DFT starts from a learned potential's guess (PET-MAD or PET-OMat) where that lies near the starting structure, and from the starting structure too where the guess goes far. A few collinear magnetic orders are tried wherever a moment survives, and the relaxation keeps the starting symmetry unless such an order lowers it. All this is at 0 K, for perfectly ordered crystals, without zero-point energy, spin–orbit coupling, a Hubbard U or long-range dispersion forces. VASP gives the energies, forces and stresses, and our own optimiser moves the atoms and the cell, with the stress corrected for the finite cutoff."}, "values": {"volume_Å3_per_atom": 23.49, "density_g_per_cm3": 2.46, "formation_energy_eV_per_atom": 0.0, "band_gap_eV": 6.34, "least_direct_gap_eV": 6.42, "magnetic_order": "none"}, "structure": {"origin_choice": 2, "cell": {"a": 12.739}, "sites": [["K", "16c", 0, 0, 0], ["Hg", "8b", 0.375, 0.375, 0.375], ["C", "32e", 0.2768, 0.2768, 0.2768], ["N", "32e", 0.2242, 0.2242, 0.2242]], "relaxed_in": "SCAN", "starting_structure": "a calculated one from the Materials Project", "before_relaxation": {"space_group": "Fd-3m", "origin_choice": 2, "cell": {"a": 13.026}, "sites": [["K", "16c", 0, 0, 0], ["Hg", "8b", 0.375, 0.375, 0.375], ["C", "32e", 0.2771, 0.2771, 0.2771], ["N", "32e", 0.2251, 0.2251, 0.2251]]}}, "notes_on_the_results": {"notes": ["Relaxed K₂Hg(CN)₄: space group Fd-3m, 22 atoms in the primitive cell, 23.49 Å³ per atom, 2.46 g/cm³", "Neighbours: K has 6 N at 2.89 Å [KN₆ octahedron, angles 76 to 104°]. Hg has 4 C at 2.17 Å [HgC₄ tetrahedron]. C has 1 N at 1.16 Å and 1 Hg at 2.17 Å (N–C–Hg 180°). N has 1 C at 1.16 Å and 3 K at 2.89 Å.", "Formation energy: 0.000 eV per atom, from bcc K (space group Im-3m), simple cubic Hg (space group Pm-3m; SCAN puts this form 1 meV per atom lower than α-Hg), graphite (space group P6_3/mmc) and N₂ molecules.", "Magnetism: no moments survive from a start with parallel spins.", "Band gap (SCAN): 6.34 eV, indirect, from X to Γ. The least direct gap is 6.42 eV, at X."]}, "run_times": {"this_calculation": ["The learned potential PET-MAD, first guess at the structure, which DFT may not use (22 atoms): 12 s on 4 vCPUs (Intel Xeon).", "VASP, SCAN single point (22 atoms, 2×2×2 k-mesh, spin-polarised, light settings): 18 min on 4 vCPUs (AMD EPYC).", "VASP, SCAN single point (22 atoms, 4×4×4 k-mesh): 6.5 min on 16 vCPUs (AMD EPYC).", "The learned potential PET-OMat, finite-difference Hessian to precondition DFT's relaxation (22 atoms): 9 s on 4 vCPUs (Intel Xeon).", "VASP, SCAN relaxation (22 atoms, 2×2×2 k-mesh, 3 steps): 13 min on 16 vCPUs (AMD EPYC).", "VASP, SCAN single point with band energies (22 atoms, 16 k-points, bands at 57 k-points): 22 min on 16 vCPUs (AMD EPYC).", "Together these used 12 vCPU-hours."]}}